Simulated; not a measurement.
{"what": "Modifying a surface, as before an etch: added HF, on a rearranged form of bare β-Si₃N₄(0001)", "coverage": "14 HF molecules in the cell, which is 9.3 per nm², or 14/3 for each (1×1) cell of the unreconstructed face", "series": "The coverage changes, through 1, 2, 4, 7, 9 and 14 in the cell.", "method": "Plane-wave PAW DFT in our DFT code, with a smooth cutoff centred on 570 eV, a Γ-centred 2×2 mesh, a dipole correction, and Gaussian smearing of 0.02 eV, extrapolated to zero. Slabs and gases were relaxed in r²SCAN+rVV10. RPBE, rev-vdW-DF2 and HSE06 are single points on the r²SCAN+rVV10 structures and lattice, and of those only rev-vdW-DF2 has dispersion. The cell keeps the untreated lattice, so a modified layer can be strained. Energies have no zero-point, thermal or spin–orbit terms, and none is a barrier. Each slab's energy had a search for lower electronic states, spin-polarised ones included (a lighter one in HSE06). Each gas is the lowest of a few shapes, in each functional's own lowest spin, which needn't be the measured ground state.", "starting_surface": "H₁₈N₆₀Si₄₅, over 149.9 Å². The slab was cut from the bulk crystal, with five atomic planes. Its lowest layers are held at the bulk's places, and their cut bonds are capped with H. Its top was annealed with the learned potential PET-MAD-S 1.6, and r²SCAN+rVV10 then chose among several forms. This is the cleaved face, whose threefold Si and twofold N atoms have states in the gap. The crystal's own narrow channels run straight through the slab, to its held back. All that, and any count in its name, describes the surface as it was first made. A further search with nothing added, on learned potentials and then in DFT, found a rearranged form, which is the start here. Its energy against the first, in eV a cell, is -1.51 in r²SCAN+rVV10, -1.93 in RPBE and -1.71 in rev-vdW-DF2. Back bonds broken: 3 Si–N. New ones: 9 Si–N. Pairs of tetrahedra that share an edge, which may be unusually reactive: 9, against 0 at first. Atoms other than H, N, O, S and halogens that lie over 1.2 Å from the first places that they best match: 3 Si (up to 2.2 Å). A real surface needn't have this form.", "search": "Basin hopping with short anneals, on the learned potentials PET-MAD-XS and PET-MAD-S (1.6), which have no spin, tried 11,606 structures, with the added atoms on the surface, in its bonds and beneath it. From the lowest, 400 more were tried on another learned potential. The lowest from a search that began on the surface as it was first made was a start and a candidate too. The lowest structures with other added elements were also tried here, first on a learned potential. The surface's own atoms could move, but none was added or lost. A structure didn't count if a molecule had come off (but for a hydride that hydrogen bonds hold), if two like added atoms had bonded, if one lay among the held atoms, or if it stood over 6 Å above the starting top. DFT calculated 22 of them and relaxed 11, with PET-MAD-S choosing the optimiser's steps. The lowest in this cell needn't be the real surface's form, nor one that it can reach.", "known_errors": "This surface's values haven't been checked against measurements. On elemental metals, r²SCAN+rVV10 overbound 14 measured adatoms by a mean 12% of their bonds (0.41 eV), and RPBE erred by 5%. Against nine measured enthalpies of reactions among main-group gases, the bare electronic energies were off by a mean 2% (0.16 eV) in r²SCAN+rVV10, 8% in RPBE, 5% in rev-vdW-DF2 and 2% in HSE06. Against four of tungsten's fluorides, which also lack spin–orbit coupling, r²SCAN+rVV10 overbound by a mean 7% (0.9 eV). Removal energies haven't been checked against measurements, and aren't etch rates. They can jump by several eV between coverages, with how well the hole heals. Of about 1,600 whose remaining atoms another calculation also reached, a fifth were over 10% lower with the rest in its lowest known form. RPBE's removal energies can be far below the others'. In one test each on Si, TiN and HfO₂, relaxing the slabs in RPBE at its own volume raised them by 1, 5 and 19% (up to 0.65 eV), which closed under a fifth of that difference. A second search, twice as hard and from another seed, ended over 0.05 eV a cell above or below the first in 3 of 78 plain overlayers, and in 33 of 76 rebuilt layers. Those 33 differed by a median 3% of the mean reaction energy (0.04 eV), and four by over 10%. On the same structures and one k-point, VASP differed from our DFT code by a mean 0.7% in both 173 reaction energies (0.01 eV) and 100 removal energies (0.03 eV). Lower structures can still have been missed. A rebuilt layer's shift of levels depends on the structure that its search ended in, which all the methods share. In 76 such layers a second search moved it by a mean 22% (0.24 eV) in r²SCAN+rVV10, and by up to 2 eV, with a change of sign. It moved 78 plain overlayers' shifts by a mean 4%, and seven of those by 0.05 to 0.5 eV.", "lowest_structure_in_r²SCAN+rVV10": "Back bonds broken in the cell: 13. Added atoms that lie beneath a neighbour, other than H on N, O or a halogen: 1. Atoms other than H, N, O, S and halogens that lie over 1.2 Å from the starting places that they best match: 4 Si (up to 4.4 Å; 2 lifted by over 1.5 Å, and at most 2.7). Still whole: 0 of the 14 HF. New bonds among the surface's own atoms: 3 Si–N. These changes count from the rearranged start. Of the back bonds of the surface as it was first made it breaks fewer (6), so some may only undo that rearrangement. Formed, and still on the surface: 1 NH₃ (1 bonded to an atom of the surface).", "reaction_energies_eV (negative is downhill)": [{"reaction": "HF(g) → HF(surface, split or whole)", "mean_from_the_starting_surface": {"r²SCAN+rVV10": -3.09, "RPBE": -2.43, "rev-vdW-DF2": -2.79, "HSE06": -2.85}, "methods_on_its_sign": "they agree", "mean_from_9_to_14_in_the_cell": {"r²SCAN+rVV10": -1.09, "RPBE": -0.73, "rev-vdW-DF2": -0.94, "HSE06": -0.88}}], "taking_off_an_atom": {"about": "The energy to take one atom of the surface into the gas, alone or with ligands from within 5 Å. PET-MAD-S ranked up to 12 unlike atoms that have enough within that reach, mostly with only their own and the nearest others, and DFT relaxed what the easiest of those left behind. That had no further search, so each value is an upper bound on its reaction's energy in this cell. A lone atom was taken from a modified site. Bonds and moves are net changes, since a like atom can drop into the hole. Only these products were tried.", "from_this_surface": [{"leaves_as": "SiF₄(g)", "its_unpaired_electrons_in_r²SCAN+rVV10": 0, "energy_eV": {"r²SCAN+rVV10": 2.2, "RPBE": 1.48, "rev-vdW-DF2": 1.95, "HSE06": 1.8}, "methods_on_the_sign": "they agree", "bonds_cut": {"Si–N": 2, "Si–F": 1}, "net_bonds_gained_by_the_rest": {"Si–N": 1}, "its_ligands": "It had 3 of its 4 ligands, and took 1 from other atoms.", "atoms_tried": 8, "largest_move_of_the_rest_Å": 4.4}, {"leaves_as": "NH₃(g)", "its_unpaired_electrons_in_r²SCAN+rVV10": 0, "energy_eV": {"r²SCAN+rVV10": 0.51, "RPBE": 0.02, "rev-vdW-DF2": 0.43, "HSE06": 0.3}, "methods_on_the_sign": "too near zero to tell", "bonds_cut": {"Si–N": 1}, "its_ligands": "It had 3 of its 3 ligands already.", "atoms_tried": 11, "largest_move_of_the_rest_Å": 0.4}]}, "the_modified_layer": {"about": "All in r²SCAN+rVV10, as means over each group. For the surface's own atoms, two numbers are the values before and after the modification. Bonds are judged by distance. A back bond joins two of the starting surface's atoms, other than H and terminal groups, and counts as broken once it's 25% longer or another atom has gone into it. ICOHP (more negative for a stronger covalent bond, and not a bond energy) and the bond order ICOBI come from our DFT code's own, still provisional projection, and compare only between bonds of the same elements. Bader's charges are left out where their basins are in doubt. Löwdin's depend on the projection, and show only trends.", "added_atoms": [{"atoms": "13 F, bonded to 1 Si", "height_over_those_Å": 0.9, "Bader_charge_e": -0.88, "Löwdin_charge_e": -0.48, "F–Si": {"length_Å": 1.593, "ICOHP_eV": -8.75, "ICOBI": 0.64}}, {"atoms": "1 F, bonded to 1 Si, with at least one of those over 0.6 Å above it", "height_over_those_Å": -0.64, "Bader_charge_e": -0.88, "Löwdin_charge_e": -0.51, "F–Si": {"length_Å": 1.626, "ICOHP_eV": -8.07, "ICOBI": 0.59}}, {"atoms": "14 H, bonded to 1 N", "height_over_those_Å": 0.61, "Bader_charge_e": 0.43, "Löwdin_charge_e": 0.34, "H–N": {"length_Å": 1.014, "ICOHP_eV": -8.86, "ICOBI": 0.84}}], "lowest_and_highest_added_atom_over_the_starting_top_Å": [-1.21, 3.84], "mean_distance_to_the_nearest_like_added_atom_Å": {"H": 2.39, "F": 2.89}, "the_surface's_atoms": [{"atoms": "9 N, bonded to 1 H of the added atoms", "rise_Å": 0.12, "Bader_charge_e": [-2.34, -2.02], "change_of_Löwdin_charge_e": 0.01, "back_bonds_an_atom": {"before": 2.9, "kept": 2.0, "broken": 0.9}, "kept_back_bonds": {"to": "Si", "length_Å": [1.734, 1.703], "ICOHP_eV": [-8.32, -8.68], "ICOBI": [0.86, 0.828]}}, {"atoms": "1 N, bonded to 2 H of the added atoms", "rise_Å": -0.08, "Bader_charge_e": [-2.31, -1.61], "change_of_Löwdin_charge_e": 0.08, "back_bonds_an_atom": {"before": 3.0, "kept": 1.0, "broken": 2.0}, "kept_back_bonds": {"to": "Si", "length_Å": [1.771, 1.711], "ICOHP_eV": [-7.77, -8.74], "ICOBI": [0.818, 0.856]}}, {"atoms": "1 lifted N, bonded to 3 H of the added atoms", "rise_Å": 3.7, "Bader_charge_e": [-2.36, -1.18], "change_of_Löwdin_charge_e": 0.3, "back_bonds_an_atom": {"before": 3.0, "kept": 1.0, "broken": 2.0}, "kept_back_bonds": {"to": "Si", "length_Å": [1.698, 2.046], "ICOHP_eV": [-8.6, -4.17], "ICOBI": [0.875, 0.41]}}, {"atoms": "8 Si, bonded to 1 F of the added atoms", "rise_Å": 0.16, "Bader_charge_e": [3.11, 3.27], "change_of_Löwdin_charge_e": 0.19, "back_bonds_an_atom": {"before": 3.8, "kept": 2.8, "broken": 1.0, "new": {"N": 0.2}}, "kept_back_bonds": {"to": "N", "length_Å": [1.73, 1.71], "ICOHP_eV": [-8.33, -8.44], "ICOBI": [0.878, 0.809]}}, {"atoms": "2 lifted Si, bonded to 3 F of the added atoms", "rise_Å": 2.31, "Bader_charge_e": [3.07, 3.34], "change_of_Löwdin_charge_e": 0.43, "back_bonds_an_atom": {"before": 3.5, "kept": 1.0, "broken": 2.5, "new": {"N": 0.5}}, "kept_back_bonds": {"to": "N", "length_Å": [1.661, 1.899], "ICOHP_eV": [-9.89, -6.18], "ICOBI": [1.13, 0.575]}}], "broken_back_bonds_in_the_cell": 13}, "levels_eV": {"about": "The edges are the highest filled and lowest empty levels on the mesh, from the vacuum over the top face. The whole slab's are often states of its untreated back, so the upper half's take only levels with a third or more of their weight above about the starting slab's middle, and can jump by 1 eV or more as a level crosses that share. They are a thin slab's, which may be surface states, and aren't the bulk's ionisation energy or electron affinity.", "edges": {"r²SCAN+rVV10": {"before": {"whole_slab": [-6.38, -3.11], "upper_half": [-6.38, -3.11]}, "after": {"whole_slab": [-5.62, -0.98], "upper_half": [-5.62, -0.73]}}, "HSE06": {"before": {"whole_slab": [-6.97, -2.82], "upper_half": [-6.97, -2.82]}, "after": {"whole_slab": [-6.28, -1.25], "upper_half": [-6.28, -0.88]}}}, "rise_of_the_vacuum_level_over_the_held_atoms'_potential": {"r²SCAN+rVV10": -0.93, "RPBE": -0.9, "rev-vdW-DF2": -0.94, "HSE06": -0.87}}, "other_structures": {"others_that_r²SCAN+rVV10_relaxed_to_within_0.01_to_0.2_eV_a_cell": 3}, "structure": {"about": "Relaxed in r²SCAN+rVV10, in Cartesian Å, and without its 60 deepest atoms.", "cell": [[13.158, 0.0, 0.0], [-6.579, 11.395, 0.0], [0.0, 0.0, 27.0]], "added": ["H 8.54 3.20 13.33", "H 9.88 4.15 13.20", "F 10.80 1.72 12.91", "H 8.70 4.25 12.06", "F 4.93 9.88 11.79", "F 8.60 1.75 11.25", "F 10.85 3.48 10.90", "F 2.64 9.44 10.87", "H 11.83 0.81 10.76", "F 4.43 7.74 10.57", "F -2.21 8.60 10.28", "F 6.82 8.93 10.28", "F 4.37 4.85 10.27", "F 0.21 5.13 10.26", "F 2.03 1.40 10.26", "F 8.58 5.16 10.25", "H -3.96 10.58 9.80", "H -0.47 9.52 9.79", "H -2.03 5.68 9.79", "H 5.97 6.47 9.78", "H 4.46 1.88 9.78", "H 2.73 6.72 9.77", "H -0.60 2.85 9.74", "H 0.42 10.78 9.20", "F 8.89 0.17 9.01", "F 8.78 2.83 8.80", "H 7.24 1.46 8.35", "H 1.45 9.19 8.28"], "others": ["N 9.21 3.61 12.67", "Si 10.11 2.18 11.53", "Si 4.18 9.31 10.54", "N 10.86 0.98 10.49", "N 2.21 3.81 9.15", "N 8.78 7.58 9.14", "N 4.52 10.03 9.03", "Si 10.48 0.27 9.02", "Si 3.91 4.01 8.99", "Si 1.17 5.17 8.99", "Si -2.68 7.80 8.99", "Si 1.54 2.24 8.98", "Si 7.75 8.94 8.98", "Si 8.12 6.01 8.98", "N 4.62 2.47 8.97", "N 2.13 6.56 8.96", "N -0.14 9.98 8.96", "N -0.14 2.40 8.95", "N -1.98 6.26 8.95", "N -4.45 10.33 8.95", "N 6.44 6.16 8.94", "N 4.39 7.57 7.65", "N -2.17 3.80 7.64", "N 4.36 0.01 7.64", "Si 5.04 9.17 7.60", "Si -1.16 10.04 7.59", "N -2.17 8.62 7.57", "Si -1.15 2.40 7.57", "Si -1.48 5.39 7.57", "Si -3.93 11.20 7.57", "Si 5.42 6.19 7.56", "N 6.77 8.99 7.56", "Si 5.05 1.59 7.56", "N 10.97 1.01 7.55", "N 1.96 1.39 7.55", "Si 2.67 7.37 7.55", "N 4.39 4.80 7.54", "N 0.23 5.20 7.54", "N 8.56 5.18 7.54", "Si 9.29 3.63 7.51", "N 6.74 1.41 7.47", "N 2.01 8.92 7.46", "N -4.38 7.60 6.13", "N 2.20 11.40 6.12", "N 4.62 10.01 6.12", "N 2.19 3.79 6.11", "N -0.23 10.01 6.11", "N -1.96 6.22 6.11", "Si -2.66 7.81 6.11", "Si 1.50 9.80 6.10", "N -4.42 10.39 6.10", "Si 7.72 8.99 6.10", "Si 7.74 1.38 6.10", "N 6.37 6.18 6.10", "N -0.22 2.38 6.10", "Si 10.49 0.20 6.10", "N 8.78 2.78 6.10", "Si 1.51 2.21 6.09", "N 4.59 2.41 6.09", "Si 3.90 4.00 6.09", "Si 8.09 6.01 6.09", "Si 1.17 5.18 6.09", "N 2.22 6.54 6.08"]}, "beyond_DFT": {"method": "The RPA is exact exchange and the random-phase approximation's correlation on PBEsol's orbitals, in our DFT code, as single points without spin on the r²SCAN+rVV10 structures, and rSE adds renormalised single excitations. The slabs have one shifted k-point, or 2×2 where that needed a large correction, and 10 Å or more of vacuum, and the response a cutoff of 200 eV, with our DFT code's own corrections for the mesh and that cutoff. A 2×2 mesh moved three such energies by at most 2%, and six with large corrections by 1 to 22% (about 0.02 eV at most). 400 eV moved three on Si(100) by about 1%. These values haven't been checked against measurements.", "k_mesh": "1×1", "reaction": "HF(g) → HF(surface, split or whole)", "mean_from_the_starting_surface_eV": {"RPA": -2.9, "RPA+rSE": -2.96}}, "run_times": ["r²SCAN+rVV10 relaxation of the starting surface in our DFT code, with other functionals' single points, 2 runs (123 atoms): 472 to 1,099 s each on 16 vCPUs (AMD EPYC, Intel Xeon).", "r²SCAN+rVV10 relaxations of a gas in our DFT code, with other functionals' single points, 3 runs (2 to 5 atoms): 56 to 1,851 s each on 8 vCPUs (AMD EPYC).", "relaxations with the treatment undone, on the learned potential PET-MAD-S (1.6): 55 s on 16 vCPUs (AMD EPYC 9755).", "HSE06 single points in our DFT code, from r²SCAN+rVV10's states, 2 runs (123 to 151 atoms): 32 to 80 s each on one H100.", "basin hopping on the learned potentials PET-MAD-XS and PET-MAD-S (1.6), 3 runs (151 atoms): 5,632 to 7,844 s each on 16 vCPUs (AMD EPYC, Intel Xeon).", "random changes to structures, with no calculation, 2 runs: 7 to 8 s each on 4 vCPUs (AMD EPYC).", "relaxations with a learned potential, and not DFT, 4 runs (151 atoms): 2 to 34 s each on one shared H100.", "r²SCAN+rVV10 relaxations of a coverage's candidates in our DFT code, with other functionals' single points (151 atoms): 2,862 s on 16 vCPUs (AMD EPYC 9755).", "r²SCAN+rVV10 relaxations of the surfaces that products leave behind, in our DFT code, with other functionals' single points (146 atoms): 1,236 s on 16 vCPUs (AMD EPYC).", "the RPA on PBEsol's orbitals, in our DFT code, 2 runs (123 to 151 atoms): 73 to 77 s each on one H100.", "the RPA on PBEsol's orbitals, in our DFT code (2 atoms): 10 s on one H200."]}